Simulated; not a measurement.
{"formula": "Sr3Cu4Zn4", "space_group": "C2/m", "property": "relaxed structure and formation energy", "method": {"name": "r²SCAN", "program": "dft", "known_error": "On alloys and other crystals with few anions or none in our tests, it missed measured formation enthalpies by 0.05 eV per atom and volumes by 1.5% on average. Its competing phases and elements may have used any of our builds. Put on one zero, their energies agreed within 0.13 meV per atom in nine of ten, but about one magnetic run in fifty ended in another state."}, "notes": ["A learned potential took the relaxation's first steps, and DFT finished it. No distortion of lower symmetry was looked for, except any that an order of spins or orbitals brings, so the crystal may be unstable against one.", "The hull is built from a list of measured and predicted phases of these elements, in the same method. Most of those were relaxed by a learned potential and then loosely by DFT, which in a few left the potential's cell as it was.", "In our tests the cohesive energies of 22 transition metals missed by 0.4 eV per atom on average, and a compound carries its elements' errors in proportion.", "The states at the Fermi level are averaged over about 0.1 eV.", "A label such as Sr1 counts that element's sites, in the structure's order.", "The formation energy is relative to fcc Sr (ferromagnetic in r²SCAN, unlike the real metal; the moments lower that metal by about 8 meV per Sr atom), fcc Cu and hcp Zn."], "structure": {"cell": {"a": 24.958, "b": 4.316, "c": 4.458, "beta": 99.26}, "sites": [["Sr", "2a", 0, 0, 0], ["Sr", "4i", 0.3481, 0, 0.8607], ["Cu", "4i", 0.103, 0, 0.5873], ["Cu", "4i", 0.2486, 0, 0.1919], ["Zn", "4i", 0.2059, 0, 0.6596], ["Zn", "4i", 0.4472, 0, 0.4516]], "relaxed_in": "r²SCAN", "before_relaxation": {"source": "a calculated one from the Alexandria database", "space_group": "C2/m", "cell": {"a": 25.36, "b": 4.35, "c": 4.491, "beta": 98.97}, "sites": [["Sr", "2a", 0, 0, 0], ["Sr", "4i", 0.349, 0, 0.8627], ["Cu", "4i", 0.1026, 0, 0.5889], ["Cu", "4i", 0.2485, 0, 0.188], ["Zn", "4i", 0.2044, 0, 0.6557], ["Zn", "4i", 0.4476, 0, 0.4508]]}}, "values": {"formation_energy_eV_per_atom": -0.134, "energy_above_hull_meV_per_atom": 50, "cohesive_energy_eV_per_atom": 2.58, "band_gap_eV": 0.0, "states_at_fermi_level_per_eV_per_atom": 0.52, "unenhanced_sommerfeld_coefficient_mJ_per_K2_per_mol_of_atoms": 1.22, "density_g_per_cm3": 5.46, "volume_Å3_per_atom": 21.54, "magnetic_order": "none", "dimensions_of_bonding": 3, "is_polar": false, "nearest_neighbours_Å": {"Cu–Zn": 2.44, "Sr–Cu": 3.09}, "neighbours": {"Sr1": "4 Cu (2 at 3.36 and 2 at 3.39 Å) and 8 Zn (4 at 3.36 and 4 at 3.37 Å)", "Sr2": "8 Cu at 3.09 to 3.56 Å and 7 Zn at 3.29 to 3.52 Å", "Cu1": "3 Zn (2 at 2.49 and 1 at 2.54 Å) and 6 Sr at 3.31 to 3.39 Å", "Cu2": "4 Zn (1 at 2.44, 2 at 2.48 and 1 at 2.49 Å), 2 Cu at 2.76 Å and 4 Sr (1 at 3.09, 2 at 3.22 and 1 at 3.56 Å) [2 more Cu at 3.49 Å]", "Zn1": "5 Cu at 2.44 to 2.54 Å and 5 Sr (2 at 3.29, 2 at 3.46 and 1 at 3.52 Å)", "Zn2": "2 Cu at 2.49 Å, 1 Zn at 2.60 Å and 6 Sr at 3.30 to 3.37 Å"}, "lowest_mixture_of_other_formulas": [{"formula": "SrCu2Zn", "space_group": "R-3m", "share_of_atoms": 0.727, "formation_energy_eV_per_atom": -0.161, "structure_is_from": "OQMD"}, {"formula": "SrZn2", "space_group": "Imma", "share_of_atoms": 0.273, "formation_energy_eV_per_atom": -0.246, "structure_is_from": "the Materials Project"}], "energy_above_that_mixture_meV_per_atom": 50}, "notes_on_the_results": {"notes": ["Another structure of this formula, one from Alexandria in space group Immm, lies 4 meV per atom below the crystal, which counts as a tie, and has nearly the same volume.", "No lower state came from starting with parallel spins."]}, "run_times": {"relaxation_and_ground_state": ["The learned potential PET-MAD, first guess at the structure, which DFT may not use (11 atoms): 18 s on 4 vCPUs (AMD EPYC).", "r²SCAN single point, 2 runs (11 atoms): 15 s (128 k-points, light settings) and 49 s (49 k-points, spin-polarised) on 4 vCPUs (Intel Xeon).", "r²SCAN single point, 3 runs (11 atoms): from 9 s (128 k-points, spin-polarised, light settings) to 12 s (400 k-points) on 16 vCPUs (AMD EPYC), summing to 31 s.", "r²SCAN relaxation (11 atoms, 200 k-points, 5 steps): 14 s on 16 vCPUs (AMD EPYC).", "r²SCAN single point with band energies (11 atoms, 200 k-points, bands at 256 k-points): 23 s on 16 vCPUs (AMD EPYC).", "Together these used 24 vCPU-minutes."]}}